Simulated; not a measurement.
{"formula": "ZrRhZn2", "space_group": "Pmmn", "property": "plasma frequency and Fermi velocity", "method": {"name": "r²SCAN", "program": "The DFT code and BoltzTraP2 26.3.1", "known_error": "In our tests on 28 metals, its plasma frequencies missed the measured ones by 13% in the median and were mostly too high, most of all in the magnets Fe and FeSn, at 1.7 and 2.6 times the measured."}, "notes": ["BoltzTraP2 interpolated the bands from 280 irreducible k-points. The sums over the Fermi surface are at 300 K, without spin–orbit coupling. The plasma frequency is Drude's, unscreened. All electrons are taken to have one mean free path λ, which isn't calculated. Correlations that make electrons heavier are left out."], "values": {"plasma_frequency_eV": 4.08, "rms_fermi_velocity_1e5_m_per_s": 5.07, "resistivity_times_mean_free_path_1e-16_ohm_m2": 15.9, "lowest_plasma_frequency_eV": 3.63, "highest_plasma_frequency_eV": 4.52, "resistivity_times_mean_free_path_along_best_axis_1e-16_ohm_m2": 15.0, "resistivity_times_mean_free_path_along_worst_axis_1e-16_ohm_m2": 16.9}, "structure": {"origin_choice": 2, "cell": {"a": 4.523, "b": 5.76, "c": 4.799}, "sites": [["Zr", "2a", 0.25, 0.25, 0.132], ["Rh", "2b", 0.25, 0.75, 0.1815], ["Zn", "4e", 0.25, 0.5114, 0.649]], "relaxed_in": "r²SCAN", "starting_structure": "a calculated one from the Alexandria database"}, "ground_state": {"method": "r²SCAN", "program": "dft", "energy_above_hull_meV_per_atom": 36, "magnetic_order": "none"}, "notes_on_the_results": {"notes": ["The plasma frequency is 4.52 eV along b, 4.03 along a and 3.63 along c, with a root mean square of 4.08. On their own k-mesh, these sums have 0.39 states per eV and atom at the Fermi level.", "The resistivity times λ is 15.0 × 10⁻¹⁶ Ω m² along b, 15.9 along c and 16.9 along a, with a harmonic mean of 15.9."]}, "run_times": {"this_property": ["r²SCAN single point with band energies (8 atoms, 360 k-points, bands at 112 k-points): 18 s on 4 vCPUs (AMD EPYC).", "r²SCAN single point with band energies, 2 runs (8 atoms, 360 k-points): 9 s (bands at 280 k-points) and 12 s (bands at 320 k-points) on 16 vCPUs (AMD EPYC).", "BoltzTraP2, band interpolation and Boltzmann transport, 2 runs (8 atoms, 4 bands): 4 s (112 irreducible k-points) and 4 s (280 irreducible k-points) on 4 vCPUs (AMD EPYC).", "Together these used 7.3 vCPU-minutes."]}}